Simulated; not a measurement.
{"series": "Exchange of hydroxide, oxide or water for L, with a charge of −1, and a proton, to give Sb(III) with 1 × L, at a net charge of 0", "what_changes": "the ligand L", "about": "These values are gathered from the members' own records, and the series may have further members that aren't given here. A pair of members is compared in the methods that have both. The methods disagree on it if two put it in opposite orders, each by more than any stated margin, and it's otherwise too close to tell if one is within that margin. Signs are counted likewise. A percentage is null where the mean size is within the margin. Agreement between methods doesn't show that they're right.", "quantities": [{"quantity": "log₁₀ K of exchange, with 12 outer waters", "methods_and_checks": ["Single points in def2-TZVPD and SMD water, with any CCSD(T) in a local approximation (DLPNO) and near its basis limit, on B3LYP-D4's structures and vibrations of the lowest forms that a learned potential proposed, at 25 °C. Any CCSD(T) has ωB97M-V's outer waters. All methods share their arrangements, which scatter by about 6 kJ/mol a solute, so small differences between members may be chance. We found too few measured constants of this sort to check it. As a rough guide, this is the check of our binding constants. Against 553 binding constants that were measured, or follow from measured constants, ωB97M-V's values with 12 outer waters were 2.5 powers of ten off on average (50% of their mean size), with a mean error of +1.8."], "members": [{"member": "bromide, as Br⁻", "note": "[Sb(OH)₃] + Br⁻ + H⁺ ⇌ [SbBr(OH)₂(H₂O)].", "ωB97M-V": 0.2, "PBE0-D3(BJ)": -0.5, "r²SCAN-D4": -1.0, "CCSD(T)": 0.3}, {"member": "chloride, as Cl⁻", "note": "[Sb(OH)₃] + Cl⁻ + H⁺ ⇌ [SbCl(OH)₂] + H₂O.", "ωB97M-V": -0.2, "PBE0-D3(BJ)": -0.8, "r²SCAN-D4": -2.3, "CCSD(T)": 0.4}, {"member": "nitrate, as NO₃⁻", "note": "[Sb(OH)₃] + NO₃⁻ + H⁺ ⇌ [Sb(NO₃)(OH)₂(H₂O)].", "ωB97M-V": -0.1, "PBE0-D3(BJ)": -2.1, "r²SCAN-D4": -2.4}, {"member": "sulfate, as HSO₄⁻", "note": "[Sb(OH)₃] + HSO₄⁻ + H₂O + H⁺ ⇌ [Sb(SO₄)(OH)(H₂O)₃].", "ωB97M-V": 1.0, "PBE0-D3(BJ)": -0.6, "r²SCAN-D4": -1.6}], "agreement": {"margin": 0.5, "all methods": {"on_each_member's_sign": {"agree": 0, "disagree": 1, "too_close_to_tell": 3}, "on_each_pair's_order": {"agree": 1, "disagree": 1, "too_close_to_tell": 4}}, "PBE0-D3(BJ) against ωB97M-V": {"on_each_member's_sign": {"agree": 0, "disagree": 1, "too_close_to_tell": 3}, "on_each_pair's_order": {"agree": 1, "disagree": 0, "too_close_to_tell": 5}, "mean_difference": -1.23, "mean_absolute_difference_as_percent_of_the_mean_size": null, "mean_absolute_difference_in_changes_between_members_as_percent_of_their_mean_size": 130.8}, "r²SCAN-D4 against ωB97M-V": {"on_each_member's_sign": {"agree": 0, "disagree": 1, "too_close_to_tell": 3}, "on_each_pair's_order": {"agree": 2, "disagree": 1, "too_close_to_tell": 3}, "mean_difference": -2.05, "mean_absolute_difference_as_percent_of_the_mean_size": null, "mean_absolute_difference_in_changes_between_members_as_percent_of_their_mean_size": 112.8}, "CCSD(T) against ωB97M-V": {"on_each_member's_sign": {"agree": 0, "disagree": 0, "too_close_to_tell": 2}, "on_each_pair's_order": {"agree": 0, "disagree": 0, "too_close_to_tell": 1}, "mean_difference": 0.35, "mean_absolute_difference_as_percent_of_the_mean_size": null, "mean_absolute_difference_in_changes_between_members_as_percent_of_their_mean_size": null}}}, {"quantity": "log₁₀ K of exchange, with no outer waters", "methods_and_checks": ["Single points in def2-TZVPD and SMD water, with any CCSD(T) in a local approximation (DLPNO) and near its basis limit, on B3LYP-D4's structures and vibrations of the lowest forms that a learned potential proposed, at 25 °C. Each species' form was chosen by ωB97M-V, allowing for outer waters, and so needn't be its lowest without them, or in another method. We found too few measured constants of this sort to check it. As a rough guide, this is the check of our binding constants. Against 553 binding constants that were measured, or follow from measured constants, ωB97M-V's values with no outer waters were 9.3 powers of ten off on average (185% of their mean size), with a mean error of +9.3."], "members": [{"member": "bromide, as Br⁻", "note": "[Sb(OH)₃] + Br⁻ + H⁺ ⇌ [SbBr(OH)₂(H₂O)].", "ωB97M-V": 2.3, "PBE0-D3(BJ)": 6.4, "r²SCAN-D4": 5.2, "LC-ωPBE-D3(BJ)": 4.9, "CCSD(T)": 4.0}, {"member": "chloride, as Cl⁻", "note": "[Sb(OH)₃] + Cl⁻ + H⁺ ⇌ [SbCl(OH)₂] + H₂O.", "ωB97M-V": 5.9, "PBE0-D3(BJ)": 9.6, "r²SCAN-D4": 7.8, "LC-ωPBE-D3(BJ)": 9.1, "CCSD(T)": 8.1}, {"member": "nitrate, as NO₃⁻", "note": "[Sb(OH)₃] + NO₃⁻ + H₂O + H⁺ ⇌ [Sb(NO₃)(OH)₂(H₂O)₂].", "ωB97M-V": -6.7, "PBE0-D3(BJ)": -4.5, "r²SCAN-D4": -4.7, "LC-ωPBE-D3(BJ)": -5.6, "CCSD(T)": -6.6}, {"member": "sulfate, as HSO₄⁻", "note": "[Sb(OH)₃] + HSO₄⁻ + H⁺ ⇌ [Sb(SO₄)(OH)(H₂O)₂].", "ωB97M-V": -5.0, "PBE0-D3(BJ)": -2.0, "r²SCAN-D4": -3.2, "LC-ωPBE-D3(BJ)": -2.7, "CCSD(T)": -4.7}], "agreement": {"margin": 0.5, "all methods": {"on_each_member's_sign": {"agree": 4, "disagree": 0}, "on_each_pair's_order": {"agree": 6, "disagree": 0}}, "PBE0-D3(BJ) against ωB97M-V": {"on_each_member's_sign": {"agree": 4, "disagree": 0}, "on_each_pair's_order": {"agree": 6, "disagree": 0}, "mean_difference": 3.25, "mean_absolute_difference_as_percent_of_the_mean_size": 65.3, "mean_absolute_difference_in_changes_between_members_as_percent_of_their_mean_size": 14.2}, "r²SCAN-D4 against ωB97M-V": {"on_each_member's_sign": {"agree": 4, "disagree": 0}, "on_each_pair's_order": {"agree": 6, "disagree": 0}, "mean_difference": 2.15, "mean_absolute_difference_as_percent_of_the_mean_size": 43.2, "mean_absolute_difference_in_changes_between_members_as_percent_of_their_mean_size": 7.5}, "LC-ωPBE-D3(BJ) against ωB97M-V": {"on_each_member's_sign": {"agree": 4, "disagree": 0}, "on_each_pair's_order": {"agree": 6, "disagree": 0}, "mean_difference": 2.3, "mean_absolute_difference_as_percent_of_the_mean_size": 46.2, "mean_absolute_difference_in_changes_between_members_as_percent_of_their_mean_size": 14.6}, "CCSD(T) against ωB97M-V": {"on_each_member's_sign": {"agree": 4, "disagree": 0}, "on_each_pair's_order": {"agree": 6, "disagree": 0}, "mean_difference": 1.07, "mean_absolute_difference_as_percent_of_the_mean_size": 21.6, "mean_absolute_difference_in_changes_between_members_as_percent_of_their_mean_size": 17.1}}}, {"quantity": "the product's shortest bond from the centre to that ligand, in Å", "methods_and_checks": ["B3LYP-D4 in C-PCM water, with no outer waters. Each species' form was chosen by ωB97M-V, allowing for outer waters, and so needn't be its lowest without them, or in another method."], "members": [{"member": "bromide, as Br⁻", "note": "In [SbBr(OH)₂(H₂O)].", "B3LYP-D4": 2.719}, {"member": "chloride, as Cl⁻", "note": "In [SbCl(OH)₂].", "B3LYP-D4": 2.468}, {"member": "nitrate, as NO₃⁻", "note": "In [Sb(NO₃)(OH)₂(H₂O)₂].", "B3LYP-D4": 2.387}, {"member": "sulfate, as HSO₄⁻", "note": "In [Sb(SO₄)(OH)(H₂O)₂].", "B3LYP-D4": 2.142}]}]}